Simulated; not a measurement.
{"formula": "Mg2HfO4", "space_group": "C2/m", "property": "point defect", "of": {"defect": "Mg on Hf's site"}, "method": {"name": "r²SCAN supercell at one k-point, searched from several starting structures in PBEsol, relaxed in VASP, given its energies by single points in our DFT code, corrected for its size, and set against HSE06's band edges", "program": "VASP 6.6.1 for the supercells' structures, with our DFT code for their energies, our DFT code for the band edges and the permittivity, and pydefect 0.10.1 for the correction", "known_error": "This sort of defect wasn't checked systematically, but donors' levels deeper than 0.1 eV were 0.4 eV from measured ones on average, and anion vacancies' 0.6 eV, and localised holes were up to 0.8 eV too deep; formation energies were 0.5 eV off for Schottky and Frenkel pairs, nearly all in halides, and a like calculation of neutral oxygen vacancies was 0.8 eV off. All those tests but the oxygen vacancies' had VASP's energies for the supercells, and not our DFT code's. The cells weren't relaxed again in our DFT code, which would usually change the energies only slightly. A capture's relaxation and emission peak are more sensitive to that."}, "notes": ["Charges from +2 to −2 were calculated, in a supercell of 63 atoms whose images lie 9.8 Å apart. There, at one mean-value k-point, away from Γ, VASP relaxed 17 defect structures with PBEsol, and then, with r²SCAN, the best at each charge that the defect held. A relaxation stops, often at its first step in the second functional, once it is predicted to gain under 4 meV more in the first or 8 meV in the second, and that gain is counted. One that runs out of steps may have up to 50 meV left. The size correction (after Kumagai and Oba) uses a static permittivity of 5.6 to 19.1 by axis.", "Each charge's spin was chosen at a k-point that splits degenerate levels, and in PBEsol unless another came close there, so a higher one may be the true one. This Mg has no valence electron left to give once the defect's charge is −2, so at 0 the further holes are on the host's atoms. Only the nearest neighbours are listed, so longer bonds may be left out. HSE06 often makes so wide a gap too narrow, by a few tenths of an eV or, in the widest, by over 2 eV, so levels may lie further from one edge or both than is given, and one just inside the true gap may be missed. The edges' error also passes into the formation energies of charged states, and of those with a shallow or localised carrier.", "The remaining notes are on the crystal's structure and ground state.", "The gap in r²SCAN is typically 20 to 30% too narrow, by our tests."], "caution": "Some of these results are doubtful; see the notes after them.", "structure": {"cell": {"a": 10.979, "b": 3.302, "c": 5.133, "beta": 106.39}, "sites": [["Mg", "4i", 0.3538, 0, 0.4777], ["Hf", "2a", 0, 0, 0], ["O", "4i", 0.1628, 0, 0.3217], ["O", "4i", 0.4478, 0, 0.2057]], "relaxed_in": "r²SCAN", "starting_structure": "a calculated one from the Alexandria database"}, "values": {"host_band_gap_eV": 5.49, "stable_charges": [0, -1, -2], "further_charges_may_be_stable": true, "transition_levels": [{"charges": "0/-1", "above_valence_band_eV": null, "below_conduction_band_eV": null}, {"charges": "-1/-2", "above_valence_band_eV": 2.01, "below_conduction_band_eV": 3.48, "kind": "hole localised at the defect"}], "formation_energy_with_fermi_level_at_valence_band_top_eV": {"0": null, "-1": 4.43, "-2": 6.44}, "formation_energy_with_fermi_level_in_mid_gap_eV": 0.96, "growth_for_these_energies": {"favours_the_defect": "most", "chemical_potentials_from_elements_at_0_K_eV": {"Mg": -4.85, "Hf": -9.21}, "in_equilibrium_with": ["the phases into which the crystal would decompose, in its place", "O₂ gas at 1000 K and 1 bar", "solid HfO₂ from the Materials Project", "solid MgO from the Materials Project"]}, "opposite_growth": {"chemical_potentials_from_elements_at_0_K_eV": {"Mg": -0.28, "Hf": -0.06}, "in_equilibrium_with": ["the phases into which the crystal would decompose, in its place", "solid HfO₂ from the Materials Project", "solid MgO from the Materials Project", "solid Hf₆O (structure by analogy)"], "adds_to_formation_energy_eV": 4.57}, "unpaired_electrons": {"0": null, "-1": 1, "-2": 0}, "capture_of_a_carrier": {"charge_before": -1, "captures": "electron", "zero_phonon_line_eV": 3.48, "relaxation_energy_eV": 1.38, "mean_phonon_energy_meV": 59, "huang_rhys_factor": 23.2, "classical_barrier_to_nonradiative_capture_eV": 0.8, "emission_peak_if_radiative_eV": 2.1, "emission_width_at_300_K_eV": 0.75}}, "ground_state": {"method": "r²SCAN", "program": "our DFT code", "energy_above_hull_meV_per_atom": 90, "magnetic_order": "none"}, "notes_on_the_results": {"notes": ["Aligned by the mean electrostatic potential, HSE06's valence-band top lies 0.76 eV below r²SCAN's, and its conduction-band bottom 0.26 eV above r²SCAN's, whose gap is 4.46 eV with the supercell's settings. These values leave out spin–orbit coupling, which hardly changes the ground state's gap. Unless it is said below, a deep level stays put while those edges move, so its depth changes by that edge's shift.", "The formation energies and levels are from single points in our DFT code with r²SCAN, at the same k-point, on the structures that VASP relaxed: the perfect cell's and the defect's at charges of +2, +1, 0, −1 and −2, and also as the trapped hole distorts it. The elements' energies are our DFT code's too, as the chemical potentials are. The structures, the spins, the orbitals that decide which states count and the relaxation that follows a capture are VASP's. So are r²SCAN's own gap and band edges above, and the energy by which the perfect crystal traps a carrier, which therefore compares only roughly with the energies here.", "The level (0/−1) isn't settled, since if the localised hole comes out too deep, it comes out too near the valence band. At the level (−1/−2) the hole is localised on a single O (one with 4 Mg neighbours). Its energy is taken from the orbital that it empties, in the distorted cell with that orbital filled, since r²SCAN would spread it out, and moves with the valence-band top from r²SCAN to HSE06.", "At a charge of −2, it has 6 O at 2.03 to 2.25 Å, where Hf had 6 O at 2.06 to 2.12 Å. At a charge of 0, it has 6 O at 1.92 to 2.24 Å, where Hf had 6 O at 2.06 to 2.12 Å, and lies 0.3 Å off the site, and one O atom has moved 0.8 Å off its site, and two O have formed a bond of 1.57 Å. At a charge of −1 the defect has the localised hole. 64% of its orbital is on one O, with 22% on another O nearby. The first O's 4 bonds to Mg, of 1.94 to 2.03 Å, lengthen by between 0.05 and 0.23 Å.", "These energies put the crystal 90 meV per atom above its competing phases of other formulas, so it is taken as level with them, which narrows the chemical potentials' range or fixes them.", "At a charge of −1 the defect can capture an electron from the conduction-band bottom, which frees 3.48 eV. The atoms then move, by 2.3 amu^½ Å in mass-weighted distance, and give 1.38 eV to phonons, so the emission peaks at 2.10 eV. Of that relaxation, 0.40 eV is the correction for the cell's size, mostly for the ions' polarisation beyond it. The motion and its forces are only those within the cell. By the forces that set off that motion, the phonons' mean energy is 59 meV, and so the Huang–Rhys factor is 23. That makes the band 0.67 eV wide at half its height in the cold, and 0.75 eV at 300 K. The two states' parabolas cross 0.80 eV up, which is the classical barrier to capture without light. Any error in HSE06's gap passes into these energies. Stiff modes rule the phonons' mean energy, so the Huang–Rhys factor is a lower bound. The electron is taken from its band's edge, though by this method it first traps itself in this crystal, by 0.19 eV, which would lower the zero-phonon line by as much. In our tests in GaN, this method's emission peaks were 0.15 to 0.9 eV too low.", "The spin isn't settled, since with two unpaired electrons the charge of 0 lies only about 0.01 eV higher than with none. At a charge of +1, r²SCAN's own state would be stable. It is left out, since this method can't put a further hole's energy on the same footing as the trapped first one's, so the defect may well turn positive.", "A state at a charge of +1 isn't counted, since this method can't put a further, loosely held hole on the same footing as the trapped first one.", "By this method a hole also traps itself in the perfect crystal, by 0.77 eV, so no more than the rest of its depth binds it to the defect.", "O₂ is taken as no richer than at 1000 K and 1 bar, and all else is at 0 K. With the Fermi level near enough to the conduction-band bottom its energy is below zero, so it would form until it had pushed the Fermi level back. No growth is in equilibrium with so unstable a crystal. Its own atoms' chemical potentials are on average 0.09 eV higher than those that are used, and one element's may be many times that, which would shift the formation energies, but not the levels.", "With two or more holes, this defect may have a lower structure than the search found, since two O atoms can then bond, and not every pair was tried. So the values that this is likeliest to change aren't given, and the others are for the structures that were found."]}, "run_times": {"this_property": ["Our DFT code, r²SCAN single point (7 atoms, 120 k-points): 6 s on 4 vCPUs (AMD EPYC).", "Our DFT code, HSE06 single point with band energies (7 atoms, 72 k-points, bands at 1 k-point): 24 s on 16 vCPUs (AMD EPYC).", "Our DFT code, r²SCAN single point with band energies (7 atoms, 225 k-points, bands at 4 k-points): 8 s on 4 vCPUs (AMD EPYC).", "Our DFT code, r²SCAN DFPT Γ-point phonons, permittivity and Born charges with their ground state (7 atoms, 120 k-points, further k-points of its own for the field's response): 14 s on 16 vCPUs (AMD EPYC).", "pydefect, finite-size charge corrections, 25 runs: 2 to 6 s each on 4 vCPUs, summing to 83 s.", "Our DFT code, r²SCAN single point, 7 runs (63 atoms, 1 k-point): from 19 s to 2.3 min (spin-polarised, charged cell) on 4 vCPUs (Intel Xeon), summing to 7.4 min.", "Our DFT code, r²SCAN single point with band energies (7 atoms, 225 k-points, bands at 19 k-points): 22 s on 4 vCPUs (Intel Xeon).", "Its runs, timed or not, include those on the perfect crystal, and any on an element, but not those behind its hull of competing phases."]}}